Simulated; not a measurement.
{"series": "dissociative adsorption, as the crystal changes (reaction: Si₂H₆(g) → SiH₃* + SiH₃*; face: (110); cover of the other sites: none; site: two bonded surface atoms)", "what_changes": "the crystal", "about": "These values are gathered from the members' own records, and the series may have further members that aren't given here. A pair of members is compared in the methods that have both. The methods disagree on it if two put it in opposite orders, each by more than any stated margin, and it's otherwise too close to tell if one is within that margin. Signs are counted likewise. A percentage is null where the mean size is within the margin. Agreement between methods doesn't show that they're right.", "quantities": [{"quantity": "the adsorption energy, in eV", "methods_and_checks": ["Plane-wave PAW DFT on slabs in VASP 6.6.1, with no zero-point terms. A learned potential proposed the structures, r²SCAN+rVV10 converged them, and any other method is a single point on those. This sort of step missed our check against measurements. Against 3 measured activation energies of hydrides' and HCl's sticking on Si(001) and Ge(001), with zero-point terms added and the lowest of our mechanisms for each, r²SCAN+rVV10 was off by 0.33 eV on average (98% of their mean size), and too low in each. On the same structures the error was 0.26 eV (77%) in HSE06-D3(BJ), 0.21 eV (62%) in rev-vdW-DF2, 0.19 eV (57%) in RPBE. An apparent activation energy of sticking is only a rough measure of the saddle's energy from the gas. These checks, and any counts of repeated searches, are from calculations in our DFT code, another code. On our DFT code's structures for 81 cases, VASP's barriers and energies differed from that code's by a mean 0.016 eV in r²SCAN+rVV10 (1.4% of their mean size), by 0.009 eV or less in HSE06-D3(BJ) and RPBE (under 1%), and by 0.031 eV in rev-vdW-DF2 (3%). In the 38 quickest of 64 cases that were repeated whole, r²SCAN+rVV10's values differed by a median 0.013 eV (1%). But three of those searches ended with another path or site, and had values up to fourfold, or 1.5 eV, apart. RPBE has no dispersion term, so can put a state that dispersion binds, as it does a large adsorbed molecule, far too high. The methods' agreement is therefore also counted without it."], "members": [{"member": "AlAs, at two bonded surface atoms (bare Al and bare As)", "r²SCAN+rVV10": -0.78, "HSE06-D3(BJ)": -1.0, "rev-vdW-DF2": -0.72, "RPBE": 0.09}, {"member": "GaP, at two bonded surface atoms (bare Ga and bare P)", "r²SCAN+rVV10": -0.69, "HSE06-D3(BJ)": -0.88, "rev-vdW-DF2": -0.63, "RPBE": 0.24}, {"member": "InP, at two bonded surface atoms (bare In and bare P)", "r²SCAN+rVV10": -0.63, "HSE06-D3(BJ)": -0.81, "rev-vdW-DF2": -0.58, "RPBE": 0.2}], "agreement": {"margin": 0.03, "all methods but RPBE": {"on_each_member's_sign": {"agree": 3, "disagree": 0}, "on_each_pair's_order": {"agree": 3, "disagree": 0}}, "all methods": {"on_each_member's_sign": {"agree": 0, "disagree": 3}, "on_each_pair's_order": {"agree": 2, "disagree": 1}}, "HSE06-D3(BJ) against r²SCAN+rVV10": {"on_each_member's_sign": {"agree": 3, "disagree": 0}, "on_each_pair's_order": {"agree": 3, "disagree": 0}, "mean_difference": -0.197, "mean_absolute_difference_as_percent_of_the_mean_size": 28.1, "mean_absolute_difference_in_changes_between_members_as_percent_of_their_mean_size": 26.7}, "rev-vdW-DF2 against r²SCAN+rVV10": {"on_each_member's_sign": {"agree": 3, "disagree": 0}, "on_each_pair's_order": {"agree": 3, "disagree": 0}, "mean_difference": 0.0567, "mean_absolute_difference_as_percent_of_the_mean_size": 8.1, "mean_absolute_difference_in_changes_between_members_as_percent_of_their_mean_size": 6.7}, "RPBE against r²SCAN+rVV10": {"on_each_member's_sign": {"agree": 0, "disagree": 3}, "on_each_pair's_order": {"agree": 2, "disagree": 1}, "mean_difference": 0.877, "mean_absolute_difference_as_percent_of_the_mean_size": 125.2, "mean_absolute_difference_in_changes_between_members_as_percent_of_their_mean_size": 66.7}}}, {"quantity": "the reaction energy, in eV", "methods_and_checks": ["Plane-wave PAW DFT on slabs in VASP 6.6.1, with no zero-point terms. A learned potential proposed the structures, r²SCAN+rVV10 converged them, and any other method is a single point on those. This sort of step missed our check against measurements. Against 3 measured activation energies of hydrides' and HCl's sticking on Si(001) and Ge(001), with zero-point terms added and the lowest of our mechanisms for each, r²SCAN+rVV10 was off by 0.33 eV on average (98% of their mean size), and too low in each. On the same structures the error was 0.26 eV (77%) in HSE06-D3(BJ), 0.21 eV (62%) in rev-vdW-DF2, 0.19 eV (57%) in RPBE. An apparent activation energy of sticking is only a rough measure of the saddle's energy from the gas. These checks, and any counts of repeated searches, are from calculations in our DFT code, another code. On our DFT code's structures for 81 cases, VASP's barriers and energies differed from that code's by a mean 0.016 eV in r²SCAN+rVV10 (1.4% of their mean size), by 0.009 eV or less in HSE06-D3(BJ) and RPBE (under 1%), and by 0.031 eV in rev-vdW-DF2 (3%). In the 38 quickest of 64 cases that were repeated whole, r²SCAN+rVV10's values differed by a median 0.013 eV (1%). But three of those searches ended with another path or site, and had values up to fourfold, or 1.5 eV, apart. RPBE has no dispersion term, so can put a state that dispersion binds, as it does a large adsorbed molecule, far too high. The methods' agreement is therefore also counted without it."], "members": [{"member": "AlAs, at two bonded surface atoms (bare Al and bare As)", "r²SCAN+rVV10": -0.98, "HSE06-D3(BJ)": -1.27, "rev-vdW-DF2": -0.93, "RPBE": -0.12}, {"member": "GaP, at two bonded surface atoms (bare Ga and bare P)", "r²SCAN+rVV10": -1.28, "HSE06-D3(BJ)": -1.53, "rev-vdW-DF2": -1.19, "RPBE": -0.27}, {"member": "InP, at two bonded surface atoms (bare In and bare P)", "r²SCAN+rVV10": -1.21, "HSE06-D3(BJ)": -1.46, "rev-vdW-DF2": -1.13, "RPBE": -0.33}], "agreement": {"margin": 0.03, "all methods but RPBE": {"on_each_member's_sign": {"agree": 3, "disagree": 0}, "on_each_pair's_order": {"agree": 3, "disagree": 0}}, "all methods": {"on_each_member's_sign": {"agree": 3, "disagree": 0}, "on_each_pair's_order": {"agree": 2, "disagree": 1}}, "HSE06-D3(BJ) against r²SCAN+rVV10": {"on_each_member's_sign": {"agree": 3, "disagree": 0}, "on_each_pair's_order": {"agree": 3, "disagree": 0}, "mean_difference": -0.263, "mean_absolute_difference_as_percent_of_the_mean_size": 22.8, "mean_absolute_difference_in_changes_between_members_as_percent_of_their_mean_size": 13.3}, "rev-vdW-DF2 against r²SCAN+rVV10": {"on_each_member's_sign": {"agree": 3, "disagree": 0}, "on_each_pair's_order": {"agree": 3, "disagree": 0}, "mean_difference": 0.0733, "mean_absolute_difference_as_percent_of_the_mean_size": 6.3, "mean_absolute_difference_in_changes_between_members_as_percent_of_their_mean_size": 13.3}, "RPBE against r²SCAN+rVV10": {"on_each_member's_sign": {"agree": 3, "disagree": 0}, "on_each_pair's_order": {"agree": 2, "disagree": 1}, "mean_difference": 0.917, "mean_absolute_difference_as_percent_of_the_mean_size": 79.3, "mean_absolute_difference_in_changes_between_members_as_percent_of_their_mean_size": 50.0}}}]}